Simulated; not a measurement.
{"formula": "LiAlBr4", "space_group": "I-4", "property": "orbital make-up of the electronic states", "method": {"name": "r²SCAN+rVV10, with Löwdin's projections of the states", "program": "our DFT code", "known_error": "In our tests on 61 crystals, our DFT code and VASP agreed within 0.05 eV on a centre and 1 point on a share nine times in ten, but another choice of orbitals often changes a share by 10 to 60% of itself, and typically moves a centre by 0.1 eV, or by 0.3 for an early metal's d and 0.7 for a metal's p."}, "notes": ["Our DFT code projects the states on free atoms' orbitals, made orthogonal by Löwdin's method, and our own script averages over energy, so counts and shares are approximate.", "A shell's centre is the mean energy of the middle 80% of its filled states, over all its element's atoms, and its marks are the means around their 10% and 90% points. Its count includes its share of the bonds, so a formally empty shell has one too.", "Energies are from the valence-band top, and states are counted down to −17 eV. A shell may have gaps between its marks, so its centre is a mean and needn't be a level. Weight in a distant band can pull a mark far out, and the centre too.", "The shares of the highest filled and the lowest empty state are means over any states that are degenerate with them. Those within 0.3 eV can differ, since a flatter band nearby can outweigh that state.", "These states are calculated without spin–orbit coupling, which would split Br 4p.", "The remaining notes are on the crystal's structure and ground state.", "The gap of a halide in r²SCAN+rVV10 is typically 25 to 35% too narrow, by our tests."], "caution": "Some of these results are doubtful; see the notes after them.", "structure": {"cell": {"a": 5.766, "c": 10.722}, "sites": [["Li", "2a", 0, 0, 0], ["Al", "2c", 0, 0.5, 0.25], ["Br", "8g", 0.2429, 0.2748, 0.128]], "relaxed_in": "r²SCAN+rVV10", "starting_structure": "a calculated one from the Open Quantum Materials Database"}, "values": {"filled_shells": {"Al 3p": {"electrons_per_atom": 1.6, "centre_eV": null, "lower_mark_eV": null, "upper_mark_eV": -1.8}, "Br 4p": {"electrons_per_atom": 5.4, "centre_eV": -1.27, "lower_mark_eV": -3.0, "upper_mark_eV": -0.2}}, "shares_within_0.3_eV_of_the_valence_band_top_percent": {"Br 4p": 99, "the rest": 1}, "shares_within_0.3_eV_of_the_conduction_band_bottom_percent": {"Br 4p": 18, "Al 3p": 1, "the rest": 81}, "shares_of_the_highest_filled_state_percent": {"Br 4p": 99}, "shares_of_the_lowest_empty_state_percent": {"Br 4p": 15, "the rest": 85}}, "ground_state": {"method": "r²SCAN+rVV10", "program": "our DFT code", "energy_above_hull_meV_per_atom": 7, "magnetic_order": "none"}, "notes_on_the_results": {"notes": ["Part of Al 3p lies far down, among the s bands, which pull its lower mark down to −13.6 eV, and can pull its centre too, which comes out at −6.13 eV, so neither is given as a value.", "The rest of the states lies in shells that aren't named, such as most elements' outer s, or in no orbital, as between the atoms. At the conduction-band bottom it is so large that the named shells are a poor description. Most metals' empty p shells aren't projected on, so their neighbours' counts and shares take in part of that weight.", "The remaining notes are on the crystal's structure and ground state.", "The crystal lies 7 meV per atom above another structure of this formula, one built by analogy with a form of LiGaBr₄, in space group P2_1/c."]}, "run_times": {"this_property": ["Our DFT code, r²SCAN+rVV10 single point with density of states (6 atoms, 5×5×5 k-mesh, 11×11×11 k-mesh for the density of states): 12 s on 16 vCPUs (AMD EPYC)."]}}